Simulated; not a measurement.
{"formula": "GdPd", "space_group": "Cmcm", "property": "relaxed structure and ground state", "method": {"name": "r²SCAN0", "program": "dft", "in_general": "The crystal is relaxed with density functional theory in a plane-wave PAW code, using r²SCAN0, a hybrid of r²SCAN with a quarter of exact exchange, with spin. DFT starts from a learned potential's guess (PET-MAD or PET-OMat) where that lies near the starting structure, and from the starting structure too where the guess goes far. A few collinear magnetic orders are tried wherever a moment survives, and the relaxation keeps the starting symmetry unless such an order lowers it. All this is at 0 K, for perfectly ordered crystals, without zero-point energy, spin–orbit coupling, a Hubbard U or long-range dispersion forces. Here r²SCAN relaxes each crystal first and searches its magnetic orders. r²SCAN0 then relaxes it again on a coarser k-mesh, and its energy is corrected to the usual mesh by the change that r²SCAN shows between the two. In HSE06, where we tested it, that leaves an error of about 2 meV per atom in an insulator, and up to 20 in a metal. Where both functionals give a crystal no moments and a gap of over 0.15 eV, and r²SCAN shows that the coarser mesh displaces its structure, that is corrected in the same way."}, "notes": ["r²SCAN0 began from r²SCAN's result, and ran on a coarser k-mesh. Its energy is corrected to the usual mesh by the change that r²SCAN shows between the two, which in a metal leaves it uncertain by 5 to 20 meV per atom."], "values": {"volume_Å3_per_atom": 22.98, "density_g_per_cm3": 9.52, "formation_energy_eV_per_atom": -0.92, "band_gap_eV": 0.0, "magnetic_order": "ferromagnetic", "net_spin_moment_μB_per_formula_unit": 7.58, "largest_atomic_spin_moment_μB": 7.2}, "structure": {"cell": {"a": 3.787, "b": 10.683, "c": 4.545}, "sites": [["Gd", "4c", 0, 0.1376, 0.25], ["Pd", "4c", 0, 0.4148, 0.25]], "relaxed_in": "r²SCAN0", "starting_structure": "a measured one from the Crystallography Open Database", "before_relaxation": {"space_group": "Cmcm", "cell": {"a": 3.736, "b": 10.55, "c": 4.548}, "sites": [["Gd", "4c", 0, 0.14, 0.25], ["Pd", "4c", 0, 0.415, 0.25]]}}, "measured": ["Measured at an unlisted temperature: a = 3.736 Å, b = 10.550 Å and c = 4.548 Å (Comptes Rendus Hebdomadaires des Seances de l'Academie des Sciences, Serie B 266, 1483, 1968; COD 1522695). The relaxed volume is 2.6% larger. In the measured cell, the relaxed fractional coordinates put every atom within 0.03 Å of its measured place."], "notes_on_the_results": {"notes": ["Relaxed GdPd: space group Cmcm, 4 atoms in the primitive cell, 22.98 Å³ per atom, 9.52 g/cm³", "Neighbours: Gd has 7 Pd (1 at 2.96, 4 at 3.01 and 2 at 3.04 Å) and 8 Gd (2 at 3.72, 2 at 3.79 and 4 at 3.81 Å). Pd has 2 Pd at 2.91 Å and 7 Gd (1 at 2.96, 4 at 3.01 and 2 at 3.04 Å).", "Formation energy: −0.920 eV per atom, from hcp Gd (space group P6_3/mmc, antiferromagnetic in the lowest state that our search found in r²SCAN0, unlike the real metal) and fcc Pd (space group Fm-3m, ferromagnetic in the lowest state that our search found in r²SCAN0, unlike the real metal).", "Magnetism: ferromagnetic, with a net moment of 7.58 μB per formula unit (μ₀M = 1.921 T). The moments within atomic spheres, whose radii are about 0.4 of each atom's shortest bond and so grow with it, are Gd 7.20, Pd −0.04 μB. r²SCAN searched the magnetic orders from nine collinear starts, and its best with opposed spins was then relaxed in r²SCAN0 too. In r²SCAN0 that lies 11.7 meV per Gd above parallel spins, give or take 40 on these k-meshes, which is too little to rank them. In r²SCAN itself, the best order with opposed spins lies 2.1 meV per Gd above parallel spins.", "r²SCAN had relaxed the crystal to 22.85 Å³ per atom.", "Band gap (r²SCAN0): none, so it is a metal."]}, "run_times": {"this_calculation": ["r²SCAN single point, 12 runs (spin-polarised): from 6 s (4 atoms, 120 k-points) to 19 s (8 atoms, 192 k-points, light settings) on 4 vCPUs (AMD EPYC), summing to 2.6 min.", "r²SCAN single point, 4 runs (spin-polarised): from 8 s (8 atoms, 192 k-points, light settings) to 26 s (8 atoms, 1,280 k-points) on 16 vCPUs (AMD EPYC), summing to 71 s.", "r²SCAN relaxation, 4 runs (spin-polarised): from 7 s (4 atoms, 420 k-points, 5 steps) to 66 s (8 atoms, 1,280 k-points, 4 steps) on 16 vCPUs (AMD EPYC), summing to 2.3 min.", "r²SCAN0 single point, 4 runs (spin-polarised): from 3.2 min (4 atoms, 288 k-points) to 14 min (8 atoms, 144 k-points) on 16 vCPUs (AMD EPYC), summing to 34 min.", "PBEsol+U single point, 4 runs (spin-polarised): from 3 s (4 atoms, 36 k-points) to 5 s (8 atoms, 12 k-points) on 4 vCPUs (AMD EPYC), summing to 16 s.", "PBEsol+U search for the lowest filling of the orbitals, 2 runs (spin-polarised, light settings): 3 s (4 atoms, 36 k-points) and 12 s (8 atoms, 12 k-points) on 4 vCPUs (AMD EPYC).", "r²SCAN0 relaxation, 2 runs (spin-polarised): 12 min (4 atoms, 288 k-points, 4 steps) and 38 min (8 atoms, 144 k-points, 5 steps) on 16 vCPUs (AMD EPYC).", "Together these used 24 vCPU-hours."]}}